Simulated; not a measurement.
{"material": "YAg on ZnO(0001)", "family": "contacts to zinc oxide and gallium oxide", "design": {"semiconductor": "ZnO", "face": "(0001)", "contact": "YAg"}, "name": "YAg on ZnO(0001)", "semiconductor": "ZnO", "semiconductor_face": "(0001)", "contact": "YAg", "contact_structure": "relaxed from COD 1509564", "contact_space_group": "Pm-3m", "spin": "none, so any magnetic order is left out", "terminating_element": null, "segregated_element": null, "method": "Periodic cells of alternating semiconductor and contact, each with two interfaces and its own orientation of the contact, which takes the strain. The learned potential PET-MAD chose each cell's endings and arrangement. Our DFT code then relaxed all but the semiconductor's middle in r²SCAN (PAW, 480 eV). A barrier joins r²SCAN's Fermi level to the bulk's HSE06 band edges through the electrostatic potential in that middle, with spin–orbit coupling in the valence edge. It is the named face's, and the interface energy is the mean of that face's and the opposite one's. The interface energy is against the bulk semiconductor and the strained contact, whose strain energy is the learned potential's, at the chemical potentials given, which are in the middle of any range that is left free, and against the pure element for any added atoms. That with no reservoir has each cell at the potentials that favour it least, of those that the two crystals allow. A relaxation has settled once its forces are under 0.12 eV/Å and the next step promises under 0.03 eV, or once they are under 0.35 eV/Å and two steps have gained under 0.03 eV.", "check_against_measurements": {"summary": "This method failed its comparison with measurements on such contacts. Against published electron barriers of 28 contacts on ZnO and β-Ga₂O₃, it was 0.57 eV off (root mean square), and 0.28 eV too low on average. The difference between two contacts was 0.75 eV off, which is worse than the 0.25 eV of predicting none, as it makes barriers vary with the metal far more than measured ones do. Compounds and interface energies are unchecked. That comparison came before the search was made to favour stoichiometric faces, and a rerun of most of its cases was still worse than predicting none. The calculated gaps of ZnO and β-Ga₂O₃ are only 2.50 and 4.19 eV, against a measured 3.35 (as quoted in Allen's thesis, University of Canterbury, 2008) and 4.88 (as quoted by Mock et al., Physical Review B 96, 245205, 2017), so hole barriers are probably too low. So these values are this method's, and aren't known to be a real contact's.", "properties": {}}, "notes": ["on this polar face the barrier is rough, as the potential's slope in the semiconductor's middle is followed in a straight line to the face", "every interface is clean and at 0 K; the search lets the outer 3 to 4 Å of each crystal mix, which for a reactive metal can take up most or all of the contact, as that may be only 11 Å thick", "the search is short and can miss the lowest arrangement, and the barriers have no image lowering or band bending", "the k-mesh is shifted to leave out the zone's centre, so states at a band's very edge aren't sampled; a negative barrier means that the Fermi level lies in the band, and its size is rough", "VASP supplied the band edges' small steps from the k-mesh to the true extrema, and the spin–orbit shift", "in choosing the cells, any more or less O than a stoichiometric face has was priced at whichever end of the semiconductor's range of chemical potentials favours it least", "the search could add or remove outer atoms, so the element that meets the contact needn't be the one that usually ends this face"], "caution": "Some of these results are doubtful; see the notes after them.", "electron_barrier_eV": -0.24, "hole_barrier_eV": 2.74, "hse06_band_gap_eV": 2.5, "interface_energy_J_per_m2": -5.48, "interface_energy_with_no_reservoir_J_per_m2": -3.41, "values_are": "means over the cells", "cells_without_a_result": 0, "barrier_standard_error_eV": 0.27, "barrier_standard_error_is": "from the 0.27 eV by which such a contact's cells usually scatter", "chemical_potentials_against_the_elements_eV": {"Zn": -1.64, "O": -1.64, "Y": -0.34, "Ag": -0.34}, "cells": [{"contact_face": "(111)", "contact_strains_percent": [-3.5, -3.5], "area_angstrom2": 63.6, "formula": "Ag18O72Y23Zn63", "electron_barrier_eV": -0.24, "hole_barrier_eV": 2.74, "interface_energy_J_per_m2": -5.48, "rough_electron_barrier_at_the_opposite_face_eV": -0.05, "depth_of_the_deepest_atom_whose_bonding_differs_from_the_bulks_angstrom": 5.4, "k_mesh": [4, 4, 1], "largest_force_eV_per_angstrom": 0.068, "relaxation_settled": true, "thickest_mixed_layer_angstrom": 5.4, "contact_atoms": 41, "contact_atoms_over_3.6_angstrom_from_the_semiconductors": 12, "structure_from_the_learned_potential": {"lattice_angstrom": [[-1.619, 8.415, 0.0], [-6.478, -5.61, 0.0], [-1.927, -4.018, 41.083]], "species": ["Ag", "Ag", "Ag", "Zn", "Ag", "Y", "Ag", "Ag", "O", "Y", "O", "Y", "O", "Y", "Y", "O", "O", "O", "O", "Y", "O", "O", "Zn", "Zn", "Zn", "Zn", "Zn", "Zn", "O", "O", "O", "O", "O", "O", "O", "Zn", "Zn", "Zn", "Zn", "Zn", "Zn", "Zn", "O", "O", "O", "O", "O", "O", "O", "Zn", "Zn", "Zn", "Zn", "Zn", "Zn", "Zn", "O", "O", "O", "O", "O", "O", "O", "Zn", "Zn", "Zn", "Zn", "Zn", "Zn", "Zn", "O", "O", "O", "O", "O", "O", "O", "Zn", "Zn", "Zn", "Zn", "Zn", "Zn", "Zn", "O", "O", "O", "O", "O", "O", "O", "Zn", "Zn", "Zn", "Zn", "Zn", "Zn", "Zn", "O", "O", "O", "O", "O", "O", "O", "Zn", "Zn", "Zn", "Zn", "Zn", "Zn", "Zn", "Zn", "Zn", "Zn", "Zn", "Zn", "Zn", "O", "O", "Zn", "O", "O", "O", "O", "Zn", "O", "Zn", "Zn", "Zn", "Zn", "O", "O", "O", "Zn", "O", "O", "O", "Y", "O", "Y", "Y", "Y", "O", "O", "O", "O", "O", "O", "O", "Y", "Y", "Y", "Y", "Zn", "Ag", "Ag", "Ag", "Ag", "Ag", "Ag", "Y", "Y", "Y", "Ag", "Ag", "Ag", "Y", "Y", "Y", "Ag", "Ag", "Ag", "Y", "Y", "Y"], "cartesian_positions_angstrom": [[-4.035, 3.965, -16.488], [-0.64, 0.44, -16.386], [-5.774, -0.456, -16.111], [-1.382, 3.247, -16.281], [-3.03, -1.676, -15.677], [-6.225, 2.347, -15.086], [-5.62, -3.078, -14.853], [-2.096, 5.54, -14.774], [-5.865, 2.138, -13.038], [-1.13, -0.238, -13.022], [-2.424, 1.42, -13.069], [-4.308, 0.369, -12.979], [-2.956, -1.391, -12.761], [-1.16, 3.378, -12.646], [-5.4, 4.947, -12.445], [-5.914, -3.447, -12.14], [-7.04, -0.356, -11.58], [-0.417, -0.204, -10.935], [-4.95, 3.485, -10.8], [-6.429, 1.671, -10.737], [-4.44, 0.584, -10.806], [-1.801, 2.879, -10.622], [-6.714, -3.914, -10.254], [-3.484, 2.135, -10.101], [-1.957, 4.795, -10.087], [-4.374, -1.231, -10.018], [-3.15, 6.912, -9.978], [-4.685, 5.088, -9.724], [-6.482, 1.844, -8.413], [-6.461, -3.765, -8.326], [-3.278, 1.897, -8.166], [-1.627, -0.918, -8.104], [-4.854, -0.926, -8.131], [-1.582, 4.677, -8.125], [-4.856, 4.678, -7.866], [-8.044, 2.793, -7.582], [-1.61, 2.786, -7.564], [-6.459, 0.037, -7.546], [-4.937, 2.75, -7.493], [-3.235, 0.04, -7.488], [-4.939, -2.792, -7.47], [-3.165, 5.615, -7.366], [-4.89, -2.798, -5.519], [-6.473, 0.014, -5.58], [-3.235, 0.012, -5.531], [-4.881, 2.787, -5.535], [0.015, 0.002, -5.614], [-1.613, 2.791, -5.589], [-3.218, 5.614, -5.438], [-6.495, -3.759, -4.896], [-1.583, 4.648, -4.898], [-4.859, -0.921, -4.9], [-6.496, 1.862, -4.889], [-1.606, -0.906, -4.897], [-3.24, 1.887, -4.902], [-4.877, 4.669, -4.909], [-6.478, -3.74, -2.929], [-1.619, 4.675, -2.929], [-4.858, -0.935, -2.929], [-6.478, 1.87, -2.929], [-1.619, -0.935, -2.929], [-3.239, 1.87, -2.929], [-4.858, 4.675, -2.929], [-4.858, -2.805, -2.296], [-6.478, 0.0, -2.296], [-3.239, 0.0, -2.296], [-4.858, 2.805, -2.296], [0.0, 0.0, -2.296], [-1.619, 2.805, -2.296], [-3.239, 5.61, -2.296], [-4.858, -2.805, -0.316], [-6.478, 0.0, -0.316], [-3.239, 0.0, -0.316], [-4.858, 2.805, -0.316], [0.0, 0.0, -0.316], [-1.619, 2.805, -0.316], [-3.239, 5.61, -0.316], [-6.478, -3.74, 0.316], [-1.619, 4.675, 0.316], [-4.858, -0.935, 0.316], [-6.478, 1.87, 0.316], [-1.619, -0.935, 0.316], [-3.239, 1.87, 0.316], [-4.858, 4.675, 0.316], [-6.478, -3.74, 2.296], [-1.619, 4.675, 2.296], [-4.858, -0.935, 2.296], [-6.478, 1.87, 2.296], [-1.619, -0.935, 2.296], [-3.239, 1.87, 2.296], [-4.858, 4.675, 2.296], [-4.858, -2.805, 2.929], [-6.478, 0.0, 2.929], [-3.239, 0.0, 2.929], [-4.858, 2.805, 2.929], [0.0, 0.0, 2.929], [-1.619, 2.805, 2.929], [-3.239, 5.61, 2.929], [-4.827, -2.811, 4.879], [-6.49, -0.003, 4.9], [-3.24, 0.03, 4.901], [-4.844, 2.82, 4.982], [0.005, 0.024, 4.97], [-1.64, 2.767, 4.934], [-3.279, 5.591, 5.032], [-6.415, -3.677, 5.735], [-1.616, 4.643, 5.295], [-4.863, -0.967, 5.695], [-6.464, 1.859, 5.525], [-1.632, -0.916, 5.335], [-3.26, 1.856, 5.567], [-4.962, 4.666, 5.772], [-3.545, -0.504, 7.736], [-0.045, -0.285, 8.004], [-1.377, 2.45, 7.789], [-6.288, -0.372, 7.764], [-3.478, 5.103, 7.945], [-5.239, -3.123, 7.933], [-6.485, 1.659, 7.548], [-3.227, 1.619, 7.954], [-4.988, 2.896, 8.103], [-1.599, 4.417, 8.404], [-1.735, -1.306, 8.306], [-6.609, -4.26, 9.029], [-4.956, -1.419, 8.928], [-3.23, 1.627, 9.966], [-5.037, 2.544, 10.104], [-1.594, 4.341, 10.393], [-1.63, -1.113, 10.29], [-6.659, -4.228, 10.925], [-4.894, -1.209, 10.8], [-1.892, 2.498, 11.253], [-3.222, -0.116, 11.034], [-3.131, 5.47, 11.061], [-6.289, 1.535, 11.294], [-6.631, -0.41, 11.527], [-1.678, 7.895, 11.485], [-5.163, -3.053, 11.6], [-4.862, 4.282, 11.556], [-4.932, 2.377, 12.796], [-6.569, -2.175, 13.204], [-3.191, 1.012, 12.986], [-2.379, 6.33, 13.095], [-1.714, 2.157, 14.121], [-4.34, 5.089, 13.652], [-1.407, 4.83, 14.348], [-5.011, -0.558, 14.113], [-2.038, -0.594, 14.129], [-5.378, -3.499, 14.644], [-7.253, 2.018, 14.617], [-5.447, 3.373, 14.672], [-3.599, -1.862, 15.062], [-0.624, 0.723, 15.324], [-6.476, 0.245, 15.572], [-2.32, 3.523, 15.735], [-3.922, 1.858, 17.177], [-2.244, 6.724, 17.666], [-5.57, -2.596, 17.609], [-4.362, 4.755, 17.44], [-1.243, 1.078, 18.236], [-5.924, 0.171, 18.454], [-6.47, 3.051, 18.837], [-1.777, 3.916, 18.762], [-3.279, -1.001, 18.943], [-3.973, 1.822, 20.207], [-5.234, -2.789, 20.579], [-2.172, 6.896, 20.471], [-1.229, 1.324, 21.314], [-4.069, 4.698, 21.363], [-6.111, -0.084, 21.418], [-6.506, 2.92, 21.849], [-1.585, 3.841, 23.015], [-3.247, -0.84, 22.014], [-3.979, 1.986, 23.499], [-5.304, -2.983, 23.718], [-2.132, 6.891, 23.488]]}, "structure_relaxed_in_r2scan": {"lattice_angstrom": [[-1.619, 8.415, 0.0], [-6.478, -5.61, 0.0], [-1.779, -3.833, 41.053]], "species": ["Ag", "Ag", "Ag", "Zn", "Ag", "Y", "Ag", "Ag", "O", "Y", "O", "Y", "O", "Y", "Y", "O", "O", "O", "O", "Y", "O", "O", "Zn", "Zn", "Zn", "Zn", "Zn", "Zn", "O", "O", "O", "O", "O", "O", "O", "Zn", "Zn", "Zn", "Zn", "Zn", "Zn", "Zn", "O", "O", "O", "O", "O", "O", "O", "Zn", "Zn", "Zn", "Zn", "Zn", "Zn", "Zn", "O", "O", "O", "O", "O", "O", "O", "Zn", "Zn", "Zn", "Zn", "Zn", "Zn", "Zn", "O", "O", "O", "O", "O", "O", "O", "Zn", "Zn", "Zn", "Zn", "Zn", "Zn", "Zn", "O", "O", "O", "O", "O", "O", "O", "Zn", "Zn", "Zn", "Zn", "Zn", "Zn", "Zn", "O", "O", "O", "O", "O", "O", "O", "Zn", "Zn", "Zn", "Zn", "Zn", "Zn", "Zn", "Zn", "Zn", "Zn", "Zn", "Zn", "Zn", "O", "O", "Zn", "O", "O", "O", "O", "Zn", "O", "Zn", "Zn", "Zn", "Zn", "O", "O", "O", "Zn", "O", "O", "O", "Y", "O", "Y", "Y", "Y", "O", "O", "O", "O", "O", "O", "O", "Y", "Y", "Y", "Y", "Zn", "Ag", "Ag", "Ag", "Ag", "Ag", "Ag", "Y", "Y", "Y", "Ag", "Ag", "Ag", "Y", "Y", "Y", "Ag", "Ag", "Ag", "Y", "Y", "Y"], "cartesian_positions_angstrom": [[-4.189, 3.771, -16.278], [-0.762, 0.276, -16.398], [-5.904, -0.672, -16.031], [-1.502, 3.084, -16.149], [-3.188, -1.817, -15.68], [-6.395, 2.116, -15.056], [-5.742, -3.335, -14.8], [-2.326, 5.423, -14.682], [-5.983, 2.012, -13.011], [-1.107, -0.24, -12.976], [-2.356, 1.452, -13.009], [-4.235, 0.439, -12.987], [-2.977, -1.364, -12.798], [-1.152, 3.394, -12.606], [-5.392, 4.951, -12.493], [-5.904, -3.45, -12.133], [-7.049, -0.38, -11.431], [-0.419, -0.193, -10.872], [-4.926, 3.477, -10.841], [-6.427, 1.657, -10.751], [-4.425, 0.586, -10.802], [-1.793, 2.876, -10.569], [-6.667, -3.881, -10.247], [-3.485, 2.143, -10.108], [-1.946, 4.789, -10.038], [-4.415, -1.236, -10.041], [-3.154, 6.915, -9.947], [-4.712, 5.098, -9.76], [-6.478, 1.848, -8.396], [-6.457, -3.766, -8.303], [-3.28, 1.894, -8.155], [-1.617, -0.918, -8.057], [-4.857, -0.916, -8.115], [-1.594, 4.675, -8.068], [-4.864, 4.667, -7.881], [-8.037, 2.794, -7.583], [-1.608, 2.775, -7.571], [-6.46, 0.042, -7.545], [-4.934, 2.751, -7.501], [-3.243, 0.036, -7.497], [-4.924, -2.785, -7.488], [-3.192, 5.609, -7.37], [-4.888, -2.798, -5.519], [-6.474, 0.014, -5.561], [-3.233, 0.009, -5.525], [-4.878, 2.785, -5.53], [0.021, 0.003, -5.6], [-1.614, 2.786, -5.579], [-3.224, 5.61, -5.431], [-6.49, -3.755, -4.901], [-1.586, 4.647, -4.906], [-4.858, -0.922, -4.906], [-6.492, 1.863, -4.891], [-1.603, -0.908, -4.905], [-3.239, 1.883, -4.907], [-4.88, 4.668, -4.913], [-6.478, -3.74, -2.929], [-1.619, 4.675, -2.929], [-4.858, -0.935, -2.929], [-6.478, 1.87, -2.929], [-1.619, -0.935, -2.929], [-3.239, 1.87, -2.929], [-4.858, 4.675, -2.929], [-4.858, -2.805, -2.296], [-6.478, 0.0, -2.296], [-3.239, 0.0, -2.296], [-4.858, 2.805, -2.296], [0.0, 0.0, -2.296], [-1.619, 2.805, -2.296], [-3.239, 5.61, -2.296], [-4.858, -2.805, -0.316], [-6.478, 0.0, -0.316], [-3.239, 0.0, -0.316], [-4.858, 2.805, -0.316], [0.0, 0.0, -0.316], [-1.619, 2.805, -0.316], [-3.239, 5.61, -0.316], [-6.478, -3.74, 0.316], [-1.619, 4.675, 0.316], [-4.858, -0.935, 0.316], [-6.478, 1.87, 0.316], [-1.619, -0.935, 0.316], [-3.239, 1.87, 0.316], [-4.858, 4.675, 0.316], [-6.478, -3.74, 2.296], [-1.619, 4.675, 2.296], [-4.858, -0.935, 2.296], [-6.478, 1.87, 2.296], [-1.619, -0.935, 2.296], [-3.239, 1.87, 2.296], [-4.858, 4.675, 2.296], [-4.858, -2.805, 2.929], [-6.478, 0.0, 2.929], [-3.239, 0.0, 2.929], [-4.858, 2.805, 2.929], [0.0, 0.0, 2.929], [-1.619, 2.805, 2.929], [-3.239, 5.61, 2.929], [-4.883, -2.814, 4.941], [-6.468, -0.049, 4.9], [-3.199, 0.032, 4.902], [-4.866, 2.802, 4.986], [0.024, -0.006, 4.954], [-1.636, 2.861, 4.886], [-3.411, 5.574, 4.848], [-6.504, -3.689, 5.754], [-1.697, 4.734, 5.559], [-4.825, -0.95, 5.705], [-6.46, 1.794, 5.581], [-1.595, -0.989, 5.33], [-3.21, 1.899, 5.404], [-4.94, 4.659, 5.761], [-3.364, -0.319, 7.822], [0.078, -0.052, 7.964], [-1.191, 2.504, 7.905], [-6.13, -0.326, 7.922], [-2.64, 5.516, 7.693], [-4.688, -3.209, 8.133], [-6.407, 1.68, 7.622], [-3.104, 1.723, 8.198], [-4.923, 2.937, 8.216], [-1.277, 4.396, 8.721], [-1.542, -1.082, 8.492], [-6.277, -4.079, 9.097], [-4.686, -1.354, 8.959], [-3.105, 1.734, 10.156], [-4.909, 2.65, 10.252], [-1.469, 4.433, 10.613], [-1.518, -1.029, 10.427], [-6.512, -4.132, 10.98], [-4.792, -1.111, 10.846], [-1.714, 2.561, 11.429], [-3.116, -0.022, 11.212], [-3.008, 5.564, 11.244], [-6.179, 1.651, 11.436], [-6.457, -0.302, 11.65], [-1.571, 8.003, 11.609], [-5.044, -2.936, 11.711], [-4.76, 4.394, 11.714], [-4.873, 2.468, 12.939], [-6.5, -2.11, 13.31], [-3.16, 1.044, 13.186], [-2.299, 6.467, 13.262], [-1.679, 2.24, 14.289], [-4.269, 5.178, 13.807], [-1.316, 4.922, 14.421], [-4.903, -0.47, 14.261], [-1.975, -0.509, 14.315], [-5.327, -3.409, 14.743], [-7.204, 2.11, 14.755], [-5.407, 3.468, 14.804], [-3.534, -1.788, 15.241], [-0.568, 0.834, 15.494], [-6.41, 0.321, 15.692], [-2.214, 3.607, 15.915], [-3.857, 1.868, 17.315], [-2.237, 6.699, 17.712], [-5.547, -2.63, 17.737], [-4.33, 4.74, 17.619], [-1.197, 1.043, 18.435], [-5.92, 0.147, 18.579], [-6.427, 3.01, 18.955], [-1.73, 3.891, 18.883], [-3.27, -0.99, 19.043], [-3.954, 1.8, 20.334], [-5.276, -2.795, 20.646], [-2.127, 6.889, 20.499], [-1.219, 1.269, 21.445], [-4.105, 4.721, 21.392], [-6.08, -0.084, 21.525], [-6.49, 2.903, 21.945], [-1.604, 3.848, 23.009], [-3.256, -0.856, 22.101], [-4.003, 1.985, 23.568], [-5.308, -2.954, 23.774], [-2.127, 6.882, 23.535]]}}], "notes_on_the_results": {"notes": ["in cell 1 one or more of the contact's atoms have at least four O neighbours, as in their oxide, which the mixed layer's thickness can miss; the barrier is that of this reacted interface", "in cell 1 the two interfaces together hold much more O than the semiconductor's formula gives, as the search could add and remove atoms; a real contact with less O to draw on could have another barrier", "at electron barriers under 0.37 eV the Fermi level is inside r²SCAN's own conduction band, whose electrons may hold the barrier up", "in its cell the two crystals have mixed, so the interface isn't abrupt: the barrier there is that of the mixed layer found, and not of the contact's own crystal and face, and the interface energy includes the heat of that reaction, as far as this thin cell and short search let it go", "the search could add or remove atoms at the chemical potentials given, as if from a reservoir, and the interface energy includes what that gained; had the two crystals been their only source, with pure elements left over, the same cells would give −3.41 J/m², or less if those elements reacted in turn"]}, "run_times": ["structure search with the learned potential PET-MAD (176 atoms): 884 s on 16 vCPUs (AMD EPYC).", "r²SCAN relaxation in our DFT code (176 atoms): 1,550 s on 16 vCPUs (Intel Xeon).", "r²SCAN single point in our DFT code (176 atoms): 2,983 s on 16 vCPUs (Intel Xeon)."]}